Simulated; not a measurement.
{"formula": "La2RuCu3Ga4", "space_group": "P-4m2", "property": "orbital make-up of the electronic states", "method": {"name": "r²SCAN, with Löwdin's projections of the states", "program": "our DFT code", "known_error": "In our tests on 61 crystals, our DFT code and VASP agreed within 0.05 eV on a centre and 1 point on a share nine times in ten, but another choice of orbitals often changes a share by 10 to 60% of itself, and typically moves a centre by 0.1 eV, or by 0.3 for an early metal's d and 0.7 for a metal's p."}, "notes": ["Our DFT code projects the states on free atoms' orbitals, made orthogonal by Löwdin's method, and our own script averages over energy, so counts and shares are approximate.", "A shell's centre is the mean energy of the middle 80% of its filled states, over all its element's atoms, and its marks are the means around their 10% and 90% points. Its count includes its share of the bonds, so a formally empty shell has one too.", "Energies are from the Fermi level, and states are counted down to −12 eV, or −17 for La 5d, Ga 4s and Ga 4p. A shell may have gaps between its marks, so its centre is a mean and needn't be a level. Weight in a distant band can pull a mark far out, and the centre too.", "Densities of states are of both spins, and are converged to about 5%, except beside narrow peaks and in dips. Those at the Fermi level are averaged over about 0.1 eV, so beside a steep edge they take in its tail.", "The rest of the states lies in shells that aren't named, such as most elements' outer s, or in no orbital, as between the atoms. Most metals' empty p shells aren't projected on, so their neighbours' counts and shares take in part of that weight.", "The d shell of La is wide enough to take in part of the neighbours' states, so its weight in the filled states and at the Fermi level can be too high.", "The f shell of La is empty in the free atom, so its count is mixed in from other states, and its weight in the filled states and at the Fermi level depends much on the projection."], "structure": {"cell": {"a": 4.22, "c": 10.294}, "sites": [["La", "2g", 0, 0.5, 0.2503], ["Ru", "1a", 0, 0, 0], ["Cu", "1b", 0.5, 0.5, 0], ["Cu", "2g", 0, 0.5, 0.6296], ["Ga", "1c", 0.5, 0.5, 0.5], ["Ga", "1d", 0, 0, 0.5], ["Ga", "2g", 0, 0.5, 0.8732]], "relaxed_in": "r²SCAN", "starting_structure": "a calculated one from the Alexandria database"}, "values": {"filled_shells": {"La 5d": {"electrons_per_atom": 2.1, "centre_eV": -2.48, "lower_mark_eV": -6.8, "upper_mark_eV": -0.3}, "La 4f": {"electrons_per_atom": 0.2, "centre_eV": -1.69, "lower_mark_eV": -4.5, "upper_mark_eV": -0.2}, "Ru 4d": {"electrons_per_atom": 7.5, "centre_eV": -2.04, "lower_mark_eV": -4.1, "upper_mark_eV": -0.8}, "Cu 3d": {"electrons_per_atom": 9.7, "centre_eV": -3.37, "lower_mark_eV": -4.0, "upper_mark_eV": -2.6}, "Ga 4s": {"electrons_per_atom": 1.2, "centre_eV": -6.47, "lower_mark_eV": -8.5, "upper_mark_eV": -2.0}, "Ga 4p": {"electrons_per_atom": 2.3, "centre_eV": -2.6, "lower_mark_eV": -6.2, "upper_mark_eV": -0.5}}, "states_at_the_fermi_level_per_eV_per_atom": 0.51, "mean_states_per_eV_per_atom_in_ranges_from_the_fermi_level": {"−1.5 to 0 eV": 0.59, "−0.3 to 0 eV": 0.47, "0 to 0.3 eV": 0.61, "0 to 1.5 eV": 0.5}, "shares_at_the_fermi_level_percent": {"Ga 4p": 33, "La 5d": 31, "Ru 4d": 16, "Cu 3d": 7, "Ga 4s": 3, "La 4f": 3, "the rest": 7}, "states_at_the_fermi_level_per_eV_per_atom_of_its_element": {"La 5d": 0.79, "La 4f": 0.073, "Ru 4d": 0.81, "Cu 3d": 0.12, "Ga 4s": 0.041, "Ga 4p": 0.41}}, "ground_state": {"method": "r²SCAN", "program": "our DFT code", "energy_above_hull_meV_per_atom": 27, "magnetic_order": "none"}, "notes_on_the_results": {"notes": ["Within 1.5 eV of the Fermi level the density of states, per eV and atom and averaged over about 0.1 eV, is highest (0.75) at −1.05 eV. Within 1.5 eV of the Fermi level it is lowest (0.39) at +1.05 eV."]}, "run_times": {"this_property": ["Our DFT code, r²SCAN single point with density of states (10 atoms, 324 k-points, 1,792-point k-mesh for the density of states): 57 s on 16 vCPUs (Intel Xeon)."]}}